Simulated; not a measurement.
{"formula": "C2H2O4", "space_group": "Pbca", "property": "spin–orbit splittings at the band edges", "method": {"name": "r²SCAN with spin–orbit coupling", "program": "dft", "known_error": "In our tests on 11 semiconductors with no atom heavier than tellurium, r²SCAN's split-off energies were typically 5% under the measured ones (in Carrier and Wei, arXiv:cond-mat/0403409), while its gaps are usually too narrow, and its spin splittings have had only one test against measurement (Sakano et al., arXiv:1205.3005)."}, "notes": ["The bands, and so the gap, were made self-consistent with spin–orbit coupling, with no atom moved.", "The crystal has an inversion, which with time reversal keeps every level twofold, so no band's spins are split.", "The remaining notes are on the crystal's structure and ground state.", "In a crystal of molecules, the gap in r²SCAN+rVV10 was typically 35 to 45% narrower than by G₀W₀ in our tests."], "values": {"r²SCAN_gap_without_the_coupling_eV": 3.63, "r²SCAN_gap_with_the_coupling_eV": 3.63, "valence_top_at": "Γ", "conduction_bottom_at": "Γ", "valence_spin_splitting_meV": 0, "valence_spin_splitting_coefficient_α_eV_Å": 0, "conduction_spin_splitting_meV": 0, "conduction_spin_splitting_coefficient_α_eV_Å": 0}, "structure": {"cell": {"a": 6.01, "b": 7.546, "c": 6.353}, "sites": [["C", "8c", 0.0826, 0.0585, 0.0606], ["H", "8c", 0.152, 0.1943, 0.5995], ["O", "8c", 0.0422, 0.2254, 0.0293], ["O", "8c", 0.2302, 0.504, 0.6691]], "relaxed_in": "r²SCAN+rVV10", "starting_structure": "a measured one from the Crystallography Open Database"}, "ground_state": {"method": "r²SCAN+rVV10", "program": "dft", "energy_above_hull_meV_per_atom": 95, "magnetic_order": "none"}, "notes_on_the_results": {"notes": ["Without the coupling, neither edge is a threefold level that lies clear of the other bands, so no split-off energy is given.", "The remaining notes are on the crystal's structure and ground state.", "Its volume ends 8% smaller than in the measured structure from which it began. The calculation leaves out thermal and zero-point expansion."]}, "run_times": {"this_property": ["r²SCAN single point (32 atoms, 36 k-points): 10 s on 4 vCPUs (Intel Xeon).", "r²SCAN single point (32 atoms, 150 k-points): 7 s on 16 vCPUs (AMD EPYC).", "r²SCAN single point with band energies (32 atoms, 36 k-points, bands at 72 k-points): 8 s on 16 vCPUs (AMD EPYC).", "r²SCAN single point with band energies (32 atoms, 36 k-points, bands at 4 k-points): 8 s on 4 vCPUs (Intel Xeon).", "r²SCAN+SOC single point with band energies (32 atoms, 36 k-points, with a search for the band edges over many further k-points): 11 s on 16 vCPUs (AMD EPYC).", "Together these used 8.1 vCPU-minutes."]}}